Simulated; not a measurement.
{"film": "amorphous Sn–Zn oxide (Sn:Zn = 2:1)", "defect": "one added H", "series": "Added H atoms in amorphous Sn–Zn oxide (Sn:Zn = 2:1), from site to site", "method": "Plane-wave PAW DFT in our DFT code, at the one k-point (¼, ¼, ¼) and at the film's own fixed lattice. r²SCAN found the structures, with the middle of a smooth cutoff at 330 eV in the searches and then at 540 eV. HSE06, DD-PBE0 and HISS are single points at those structures, at 510 eV. DD-PBE0 has 1/ε∞ = 0.261 of exact exchange, by the film's calculated ε∞, and HISS is a double range-separated hybrid. An even number of electrons was relaxed without spin, and then tested for a lower magnetic state in r²SCAN, but in the hybrids only at saddles with a narrow gap. \"HSE06, relaxed\" is no single point, but has each structure converged again in HSE06. At each charge DFT relaxed starting structures about the site, and for a full shell that stayed there a learned potential proposed more. The lowest form at the site was taken, which needn't be the lowest in the cell. Where hops were searched, it then settled, step by step, into any lower minimum that it reaches with its electrons kept, either over less than 0.2 eV or, if that minimum is no hop away, by a way no higher than its lowest hop. Values are for the settled form unless they say otherwise. H was searched throughout one sphere, of radius 3.5 Å about an O, so its forms lie at different places. At +1 it's a hydroxyl. At −1 it was searched as H⁻ on metal, and separately as a hydroxyl beside two electrons that metals trap within 4.2 Å of the H, and a level takes the lower of those in each method unless it says otherwise. That second search mostly began by drawing two metals together as the O between them made way, or by making room for a lone pair on any Sn, Sb or Ge. It had no learned potential, hops or settling, so how fast its form arises is unknown, and charge 0 wasn't started from it. A hop moves an O or H by over 1.5 Å to another site, or changes what an H is bonded to. It keeps any trapped electrons at every minimum and saddle on its way, and in r²SCAN has a barrier back of at least 0.15 eV. Its barrier is r²SCAN's highest saddle over the start, with no zero-point energy or correction for images. Where it has several, those within 0.1 eV of that one were tested too, and some lower ones, as where its prefactor is large. Its rate adds the waiting time over any of them that lengthens the wait by a quarter or more in some method. An untested one may still be the slowest. A rate is along that one way, and counts no time in any minimum but the start. A hop's end may fall further. A single hop may be undone, so these aren't the activation energies of diffusion. Climbing-image nudged elastic bands (NEBs) ran towards the likeliest neighbouring minima. A saddle was sought at each hump, and any that converged was relaxed down both sides, until saddles, or NEBs with no hump, joined the two ends, or a few rounds had run. The lowest hops found are given, with each sort of end in turn. Rates are from harmonic transition-state theory with quantum modes and no thermal expansion, times Skodje and Truhlar's tunnelling factor for a parabolic barrier. A prefactor is one saddle's rate divided by exp(−barrier/kT), so it includes the zero-point energy, which the barrier leaves out. Every method's rate has r²SCAN's prefactor, in which any other mode within 15 cm⁻¹ of zero counts as 15. The modes are the whole cell's, at the lower cutoff. Structures and charges are r²SCAN's. A metal counts as bonded to O and to H within 2.6 and 2.35 Å for Sn and 2.5 and 2.25 Å for Zn. A bond to O is broken or made if it passes that by 0.15 Å on both sides. Coordinates are in Å from the O, the vacant site, the H or the middle of two H.", "film's_making": "The film is modelled by 6 cubic and periodic cells of 152 atoms, with no surface and no hydrogen of their own. They're fully oxidised (Sn at +4, Zn at +2), so no cation dopes them, and they have no carriers. A learned potential cooled each from a melt, at 30 K/ps from 1,900 to 700 K, at no pressure. Its cations began mixed at random, and cells so small can't show whether they would separate. r²SCAN relaxed the cells to zero pressure, though a cube keeps a shear stress, mostly of 1 to 2 GPa, and aged them: it put a vacancy (neutral, and +2) or a proton at each O, or a hydride beside each metal atom, relaxed, undid that and relaxed again, and kept forms that were over 0.04 eV lower with no O–O or metal–metal bond. A wider search can still find lower ones. A sputtered or ALD film isn't made so, and its structure may differ.", "known_errors": "A random sample of defects was repeated, across some tens of amorphous oxides of In or Sn with various other cations. At the same structures, 55 r²SCAN barriers differed in VASP by 0.04 eV (root mean square; 5% of their mean). Against the RPA at the same structures, 227 barriers differed by 14% of their mean in r²SCAN, 8% in HSE06, 7% in DD-PBE0 and 18% in HISS (root mean squares). On average r²SCAN's were 7% lower, and HISS's 7% higher. The following tests are of the same methods in amorphous In–Ga–Zn oxides, and not in this film. At 34 sites r²SCAN's search was repeated with twice the effort and another seed. Of their 50 lowest barriers, 37 stayed within 0.05 eV. The rest moved by a median of 24%, and three several-fold, mostly as the defect began in another form. At the full cutoff and with opposite finite differences, 12 hops' r²SCAN prefactors moved by 0.08 of a decade (root mean square; 20%), but the harmonic approximation itself wasn't tested. Converged again in cells eight times as large, in r²SCAN at the lower cutoff, 61 barriers moved by 0.10 eV (root mean square; 12% of their mean), and most where the defect rearranges the film widely. Nine more had saddles whose filled level lay over r²SCAN's conduction edge or within 0.3 eV of it, and at least four of those ionised. Even with their electrons kept at the defect, the nine fell by 25% on average (17% in HSE06 at those structures), and two by over 75%. ", "lab_check": "Nothing that this method gives for defects in this film has been checked against measurements. Against six measured amorphous oxides with Sn or Mg, HSE06's gaps were on average 31% too narrow, and HISS's and DD-PBE0's 12 and 15% off (root mean squares). What follows is of the same method in oxides of In, Ga and Zn alone. We found no measurement of single hops in a film, or of H⁻'s, so only H⁺'s long-range diffusion was tested. For H⁺ in crystalline In₂O₃, HSE06's diffusivity at 450 °C was 6 times the measured one, within our bar of 30 times, but its activation energy was 44% (0.21 eV) too high, which misses our bar of 25%. In amorphous InGaZnO₄, HSE06's diffusivity (a geometric mean of eight cells) was off from four measured ones by a factor of 12 (from the logarithms' root mean square), within the bar of 30, being about 12 times too low at 100 °C and 19 times too high at 400. Its activation energy was 54% (0.44 eV) over the slope through those four, which misses the bar of 25%, and the other methods' were 46 to 68% over. The search was widened after the first comparison, in which HSE06 had a factor of 14 and 61%. The four are from one study, by way of a later paper's figure, of films rich in H whose ratio we took to be 1:1:1, and don't lie on one line: deuterium's slope up to 200 °C is 0.89 eV, and H's from 300 °C is 1.29. In crystalline ZnO, where we set no bar as measured slopes disagree, HSE06's diffusivity at 300 °C was about 85 times two measured ones, which traps may lower. Models of films' anneals and transistors' drift that were built on like calculations have missed their tests against measurements.", "cell": {"atoms": "Sn38 Zn19 O95", "side_Å": 12.38, "film's_density_g/cm³": 6.33}, "site": "cell 6, site 85, an O that was chosen at random, apart from its cell's others", "charges": [{"charge": "+1", "start": {"hydrogen_is": "a hydroxyl", "hydrogen": [{"nearest_O_Å": 0.996, "next_O_Å": 1.65, "between_those_O_Å": 2.6, "nearest_O's_metals": "Sn at 2.01 Å (6 O), Sn at 2.05 Å (6 O)", "Bader_charge_e": 0.64}]}, "search": "17 relaxations at neighbouring places, 27 NEBs and 29 saddles", "hops": [{"hop": "the proton moves to another O", "saddles_on_the_way": 1, "at_the_highest": "H turns on its O", "H_moves_Å": [2.31], "film's_change": {"furthest_move": "O by 0.61 Å", "move_over_0.5_Å": "1 O"}, "saddle": {"its_unstable_mode_moves_most": "H", "hydrogen": [{"nearest_O_Å": 0.968, "next_O_Å": 1.98, "between_those_O_Å": 2.75, "nearest_O's_metals": "Sn at 2.00 Å (6 O), Sn at 2.05 Å (6 O)", "Bader_charge_e": 0.6}], "atoms_within_3.5_Å_of_the_moving_H_xyz": "H 0.00 0.00 0.00; O -0.70 0.13 -0.65; O 0.13 -0.94 1.74; Zn 1.88 -0.59 0.91; O 1.19 -1.82 -0.49; O 1.97 0.97 -0.44; Sn -0.79 -1.64 -1.58; Sn -1.67 1.78 0.10; O 0.16 2.05 1.53; O -2.31 0.77 1.71; O -0.34 2.82 -0.95; Sn -0.63 0.66 2.87; Sn 0.10 -2.97 1.32; Sn 1.54 2.87 -0.01; O -1.04 -3.27 -0.29", "imaginary_wavenumber_cm⁻¹": 595}, "end": {"hydrogen_is": "a hydroxyl", "hydrogen": [{"nearest_O_Å": 1.077, "next_O_Å": 1.36, "between_those_O_Å": 2.42, "nearest_O's_metals": "Zn at 2.05 Å (4 O), Sn at 2.18 Å (6 O), Sn at 2.21 Å (6 O)", "Bader_charge_e": 0.62}]}, "end_over_the_start_eV": {"r²SCAN": 0.33, "HSE06": 0.32, "DD-PBE0": 0.33, "HISS": 0.35, "HSE06, relaxed": 0.33}, "barrier_eV": {"r²SCAN": 0.52, "HSE06": 0.54, "DD-PBE0": 0.54, "HISS": 0.56, "HSE06, relaxed": 0.54}, "barrier's_range_across_methods": {"eV": 0.04, "percent_of_their_mean": 8}, "zero-point_change_eV": -0.01, "rates": {"100 °C": {"prefactor_THz": 7.7, "log10_of_the_rate_per_second": {"r²SCAN": 5.8, "HSE06": 5.6, "DD-PBE0": 5.6, "HISS": 5.3, "HSE06, relaxed": 5.6}, "range_in_decades": 0.6, "H's_rate_over_D's": 1.4}, "250 °C": {"prefactor_THz": 7.7, "log10_of_the_rate_per_second": {"r²SCAN": 7.9, "HSE06": 7.7, "DD-PBE0": 7.7, "HISS": 7.5, "HSE06, relaxed": 7.7}, "range_in_decades": 0.4, "H's_rate_over_D's": 1.3}, "400 °C": {"prefactor_THz": 8.0, "log10_of_the_rate_per_second": {"r²SCAN": 9.0, "HSE06": 8.9, "DD-PBE0": 8.9, "HISS": 8.7, "HSE06, relaxed": 8.9}, "range_in_decades": 0.3, "H's_rate_over_D's": 1.3}}}, {"hop": "the proton moves to another O", "saddles_on_the_way": 1, "H_moves_Å": [1.92], "film's_change": {"furthest_move": "Zn by 0.40 Å", "bonds_made": "1 Zn–O"}, "saddle": {"its_unstable_mode_moves_most": "H", "hydrogen": [{"nearest_O_Å": 1.231, "next_O_Å": 1.24, "between_those_O_Å": 2.3, "nearest_O's_metals": "Zn at 1.97 Å (4 O), Sn at 2.11 Å (6 O), Sn at 2.21 Å (6 O)", "Bader_charge_e": 0.62}], "atoms_within_3.5_Å_of_the_moving_H_xyz": "H 0.00 0.00 0.00; O -0.10 1.19 0.30; O -0.42 -1.09 0.41; Sn -1.49 0.19 1.54; O 2.20 -0.39 0.82; O 1.10 0.85 -2.18; Sn 1.81 1.45 1.37; Zn -0.86 2.62 -0.82; O 0.33 0.56 2.87; Sn -0.52 -2.98 -0.15; O -0.46 -2.23 -2.16; Sn 1.04 -1.08 -2.94; O -3.25 -0.07 0.65; Zn 1.83 -1.82 2.15; O 2.23 -1.97 -1.57", "imaginary_wavenumber_cm⁻¹": 1220}, "end": {"hydrogen_is": "a hydroxyl", "hydrogen": [{"nearest_O_Å": 1.003, "next_O_Å": 1.7, "between_those_O_Å": 2.61, "nearest_O's_metals": "Zn at 2.00 Å (4 O), Sn at 2.13 Å (6 O), Sn at 2.36 Å (6 O)", "Bader_charge_e": 0.64}]}, "end_over_the_start_eV": {"r²SCAN": 0.14, "HSE06": 0.15, "DD-PBE0": 0.15, "HISS": 0.17, "HSE06, relaxed": 0.16}, "barrier_eV": {"r²SCAN": 0.67, "HSE06": 0.69, "DD-PBE0": 0.7, "HISS": 0.79, "HSE06, relaxed": 0.69}, "barrier's_range_across_methods": {"eV": 0.12, "percent_of_their_mean": 17}, "zero-point_change_eV": -0.12, "rates": {"100 °C": {"prefactor_THz": 990.0, "log10_of_the_rate_per_second": {"r²SCAN": 6.0, "HSE06": 5.7, "DD-PBE0": 5.5, "HISS": 4.4, "HSE06, relaxed": 5.7}, "range_in_decades": 1.6, "H's_rate_over_D's": 6.1}, "250 °C": {"prefactor_THz": 210.0, "log10_of_the_rate_per_second": {"r²SCAN": 7.9, "HSE06": 7.7, "DD-PBE0": 7.6, "HISS": 6.7, "HSE06, relaxed": 7.7}, "range_in_decades": 1.2, "H's_rate_over_D's": 3.1}, "400 °C": {"prefactor_THz": 110.0, "log10_of_the_rate_per_second": {"r²SCAN": 9.0, "HSE06": 8.9, "DD-PBE0": 8.8, "HISS": 8.1, "HSE06, relaxed": 8.9}, "range_in_decades": 0.9, "H's_rate_over_D's": 2.4}}}, {"hop": "the proton moves to another O", "saddles_on_the_way": 1, "H_moves_Å": [3.48], "film's_change": {"furthest_move": "Zn by 0.39 Å", "bonds_made": "1 Sn–O and 1 Zn–O"}, "saddle": {"its_unstable_mode_moves_most": "H", "hydrogen": [{"nearest_O_Å": 1.152, "next_O_Å": 1.33, "between_those_O_Å": 2.46, "nearest_O's_metals": "Sn at 1.97 Å (6 O), Sn at 2.11 Å (6 O)", "Bader_charge_e": 0.63}], "atoms_within_3.5_Å_of_the_moving_H_xyz": "H 0.00 0.00 0.00; O 0.06 0.17 1.14; O 0.19 -0.47 -1.23; Sn 0.21 -1.73 1.62; Sn 1.78 0.55 -1.83; O -1.83 -1.79 1.54; O 1.06 -2.80 0.07; O 2.95 -0.45 -0.51; Sn -0.71 1.55 2.53; Sn 0.30 -2.53 -1.76; O 1.81 2.41 -1.00; O 0.54 2.78 1.60; O -3.26 0.35 -0.43; O -1.68 -2.65 -1.20; O -2.56 1.32 1.81", "imaginary_wavenumber_cm⁻¹": 783}, "end": {"hydrogen_is": "a hydroxyl", "hydrogen": [{"nearest_O_Å": 0.974, "next_O_Å": 2.59, "between_those_O_Å": 3.47, "nearest_O's_metals": "Sn at 2.15 Å (6 O), Sn at 2.34 Å (6 O), Sn at 2.39 Å (6 O)", "Bader_charge_e": 0.62}]}, "end_over_the_start_eV": {"r²SCAN": 0.06, "HSE06": 0.09, "DD-PBE0": 0.09, "HISS": 0.08, "HSE06, relaxed": 0.08}, "barrier_eV": {"r²SCAN": 0.68, "HSE06": 0.69, "DD-PBE0": 0.7, "HISS": 0.78, "HSE06, relaxed": 0.67}, "barrier's_range_across_methods": {"eV": 0.11, "percent_of_their_mean": 15}, "zero-point_change_eV": -0.14, "rates": {"100 °C": {"prefactor_THz": 3000.0, "log10_of_the_rate_per_second": {"r²SCAN": 6.3, "HSE06": 6.2, "DD-PBE0": 6.0, "HISS": 5.0, "HSE06, relaxed": 6.4}, "range_in_decades": 1.4, "H's_rate_over_D's": 4.1}, "250 °C": {"prefactor_THz": 940.0, "log10_of_the_rate_per_second": {"r²SCAN": 8.4, "HSE06": 8.3, "DD-PBE0": 8.2, "HISS": 7.5, "HSE06, relaxed": 8.5}, "range_in_decades": 1.0, "H's_rate_over_D's": 2.7}, "400 °C": {"prefactor_THz": 530.0, "log10_of_the_rate_per_second": {"r²SCAN": 9.6, "HSE06": 9.6, "DD-PBE0": 9.5, "HISS": 8.9, "HSE06, relaxed": 9.7}, "range_in_decades": 0.8, "H's_rate_over_D's": 2.2}}}]}, {"charge": "−1", "start": {"hydrogen_is": "H on metal", "hydrogen": [{"nearest_O_Å": 2.48, "its_metals": "Sn at 1.72 Å (5 O)", "Bader_charge_e": -0.33}]}, "search": "62 relaxations at neighbouring places, 33 NEBs and 46 saddles", "ionising": "It can give electrons to the conduction band, as it becomes a hydroxyl. In r²SCAN the lowest such way found has its top 1.21 eV over the start. That is only an upper bound, and has no rate, since the band lies well over its true edge at this k-point.", "hops": [{"hop": "from H on metal to a hydroxyl", "saddles_on_the_way": 2, "H_moves_Å": [1.27], "film's_change": {"furthest_move": "Zn by 0.70 Å", "move_over_0.5_Å": "1 Zn and 3 O", "bonds_broken": "2 Sn–O and 1 Zn–O", "bonds_made": "1 Zn–O"}, "saddle": {"its_unstable_mode_moves_most": "H", "hydrogen": [{"nearest_O_Å": 1.522, "its_metals": "Sn at 1.79 Å (4 O)", "Bader_charge_e": -0.01}], "atoms_within_3.5_Å_of_the_moving_H_xyz": "H 0.00 0.00 0.00; O -0.22 -1.50 0.12; Sn 0.24 1.63 0.72; Zn -1.99 -1.00 -0.76; Sn 0.89 -1.57 1.86; O -2.38 1.03 -0.19; O 0.96 0.36 2.45; O 2.27 -1.45 0.28; O 1.18 -1.23 -2.38; O 2.25 1.97 0.65; O -1.71 0.18 -2.54; Sn 1.18 -2.71 -1.02; O -0.33 3.05 -0.66; Zn -1.82 2.09 -1.86; O -1.26 -2.49 -2.09", "imaginary_wavenumber_cm⁻¹": 573}, "end": {"hydrogen_is": "a hydroxyl", "hydrogen": [{"nearest_O_Å": 0.974, "next_O_Å": 2.26, "between_those_O_Å": 2.49, "nearest_O's_metals": "Sn at 2.15 Å (6 O), Zn at 2.15 Å (5 O), Sn at 2.43 Å (6 O)", "Bader_charge_e": 0.55}], "trapped_electrons": {"of_the_highest_filled_level": "Sn with 4 O has 26% (and gains 0.88 e)"}}, "end_over_the_start_eV": {"r²SCAN": -0.55, "HSE06": -0.6, "DD-PBE0": -0.58, "HISS": -0.45, "HSE06, relaxed": -0.63}, "barrier_eV": {"r²SCAN": 0.28, "HSE06": 0.24, "DD-PBE0": 0.26, "HISS": 0.32, "HSE06, relaxed": 0.25}, "barrier's_range_across_methods": {"eV": 0.08, "percent_of_their_mean": 28}, "zero-point_change_eV": -0.05, "rates": {"100 °C": {"prefactor_THz": 5.3, "log10_of_the_rate_per_second": {"r²SCAN": 9.0, "HSE06": 9.4, "DD-PBE0": 9.3, "HISS": 8.4, "HSE06, relaxed": 9.4}, "range_in_decades": 1.0, "H's_rate_over_D's": 1.9}, "250 °C": {"prefactor_THz": 3.2, "log10_of_the_rate_per_second": {"r²SCAN": 9.8, "HSE06": 10.2, "DD-PBE0": 10.0, "HISS": 9.4, "HSE06, relaxed": 10.1}, "range_in_decades": 0.7, "H's_rate_over_D's": 1.6}, "400 °C": {"prefactor_THz": 2.5, "log10_of_the_rate_per_second": {"r²SCAN": 10.3, "HSE06": 10.6, "DD-PBE0": 10.5, "HISS": 10.0, "HSE06, relaxed": 10.5}, "range_in_decades": 0.6, "H's_rate_over_D's": 1.4}}, "notes": ["At the end, in r²SCAN and HSE06, the highest filled level lies over the conduction edge or within 0.3 eV of it, so in a larger cell the band may take its electrons."]}, {"hop": "H moves among the metals, but ends on the same ones", "saddles_on_the_way": 3, "at_the_highest": "a rearrangement on the way", "H_moves_Å": [3.15], "film's_change": {"furthest_move": "O by 1.15 Å", "move_over_0.5_Å": "5 O and 1 Zn", "bonds_broken": "3 Sn–O and 1 Zn–O", "bonds_made": "2 Sn–O and 1 Zn–O"}, "saddle": {"its_unstable_mode_moves_most": "O", "hydrogen": [{"nearest_O_Å": 2.283, "its_metals": "Sn at 1.69 Å (4 O)", "Bader_charge_e": -0.28}], "moving_O's_metals": "Zn at 1.97 Å (5 O), Sn at 2.03 Å (6 O), Sn at 2.45 Å (7 O)", "atoms_within_3.5_Å_of_the_moving_O_xyz": "O 0.00 0.00 0.00; Zn -1.77 0.10 -0.85; Sn 1.05 -0.59 1.64; Sn 1.29 -1.66 -1.27; O 2.43 -0.47 0.05; H -1.20 1.91 1.29; Sn 0.28 2.50 0.75; O -0.86 -1.48 -2.12; O 1.22 1.33 2.29; O 1.39 -0.18 -2.61; O -0.49 -1.71 2.42; O 1.28 -2.71 0.56; O -3.06 -1.14 -0.01; O -2.49 2.03 -0.61; O -1.53 1.17 -2.77", "imaginary_wavenumber_cm⁻¹": 140}, "end": {"hydrogen_is": "H on metal", "hydrogen": [{"nearest_O_Å": 2.055, "its_metals": "Sn at 1.69 Å (5 O)", "Bader_charge_e": -0.32}]}, "end_over_the_start_eV": {"r²SCAN": 0.12, "HSE06": 0.07, "DD-PBE0": 0.07, "HISS": 0.06, "HSE06, relaxed": 0.08}, "barrier_eV": {"r²SCAN": 0.37, "HSE06": 0.35, "DD-PBE0": 0.35, "HISS": 0.38, "HSE06, relaxed": 0.35}, "barrier's_range_across_methods": {"eV": 0.03, "percent_of_their_mean": 9}, "zero-point_change_eV": 0.0, "rates": {"100 °C": {"prefactor_THz": 0.58, "log10_of_the_rate_per_second": {"r²SCAN": 6.8, "HSE06": 7.1, "DD-PBE0": 7.0, "HISS": 6.6, "HSE06, relaxed": 7.0}, "range_in_decades": 0.5, "H's_rate_over_D's": 1.0}, "250 °C": {"prefactor_THz": 0.58, "log10_of_the_rate_per_second": {"r²SCAN": 8.2, "HSE06": 8.4, "DD-PBE0": 8.4, "HISS": 8.1, "HSE06, relaxed": 8.4}, "range_in_decades": 0.3, "H's_rate_over_D's": 1.0}, "400 °C": {"prefactor_THz": 0.57, "log10_of_the_rate_per_second": {"r²SCAN": 9.0, "HSE06": 9.2, "DD-PBE0": 9.1, "HISS": 8.9, "HSE06, relaxed": 9.1}, "range_in_decades": 0.3, "H's_rate_over_D's": 1.0}}}], "notes": ["The search also has a saddle that r²SCAN converged from a structure to which HSE06 had carried a higher one."]}], "note_on_the_runs": "A run of rough relaxations has up to four, with the time of all and the steps of the longest.", "run_times": ["rough r²SCAN relaxations of a search, in our DFT code, 23 runs (153 atoms): 119 to 1,910 s each on 4 vCPUs (AMD EPYC, AMD EPYC 9755, Intel Xeon).", "rough r²SCAN bands, with their saddles and descents, in our DFT code, 60 runs (153 atoms): 221 to 4,754 s each on 4 vCPUs (AMD EPYC, AMD EPYC 9755, Intel Xeon).", "r²SCAN saddle search and single point, in our DFT code, 8 runs (153 atoms): 158 to 532 s each on 8 vCPUs (AMD EPYC, AMD EPYC 9755, Intel Xeon).", "single points in HSE06, DD-PBE0, HISS, with the search for lower states, in our DFT code, 10 runs (153 atoms): 35 to 57 s each on one H100.", "HSE06 saddle search and single point, in our DFT code, 7 runs (153 atoms): 26 to 61 s each on one H100.", "r²SCAN relaxation and single point, in our DFT code, 5 runs (153 atoms): 138 to 237 s each on 8 vCPUs (AMD EPYC, Intel Xeon).", "HSE06 relaxation and single point, in our DFT code, 5 runs (153 atoms): 22 to 36 s each on one H100.", "the whole cell's rough r²SCAN force constants, by finite differences, in our DFT code, 7 runs (153 atoms): 141 to 216 s each on one H100.", "the whole cell's rough r²SCAN force constants, by finite differences, in our DFT code (153 atoms): 3,334 s on 16 vCPUs (AMD EPYC).", "a rough r²SCAN saddle and its descents, in our DFT code, 2 runs (153 atoms): 280 to 288 s each on 4 vCPUs (AMD EPYC).", "single points in r²SCAN, HSE06, DD-PBE0, HISS, with the search for lower states, in our DFT code, 2 runs (153 atoms): 40 to 41 s each on one H100."]}